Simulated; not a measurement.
{"material": "amorphous SiO₂/largely crystalline HfO₂ with an oxide layer of 75% Ce and 25% Gd", "family": "dipole layers between amorphous silica and largely crystalline hafnia", "design": {"dopant": "Ce", "codopant": "Gd", "share": 25}, "added_cations_1e14_per_cm2": {"Ce": 5.44, "Gd": 1.81}, "method": "Learned potentials made this structure. NEP89 quenched the two films, and PET-MAD relaxed them, and then, with every mass set to 25 u, melted the middle of the stack at 5000 K, held it at 3200 K for 4.5 ps, cooled it to 1400 K in 9 ps and then to 100 K, and relaxed it. r²SCAN in VASP at 420 eV (PAW, Γ point, dipole correction) then relaxed it for up to 12 steps, towards 0.12 eV/Å. Atoms tagged 0 stayed where the potentials put them, and those tagged 2 moved as one body. A threshold shift is the vacuum step of a blank, which is the same stack with a layer of HfO₂, less this stack's. The learned potential is poor for open 4f shells, so it melted Y in place of Gd, and only the DFT relaxation tells the two apart. There Gd is trivalent, with its 4f electrons held in the core, so their levels are left out of the gap. Our DFT code has no PAW file of Eu, Gd or Yb with 4f in the core, so VASP calculated these cells. The undoped ones are our DFT code's.", "check_against_measurements": "This method missed its check: for six elements, differences between mean shifts were 0.32 V off, where 0.25 was allowed and predicting no change gives 0.44. That supports a large change's direction, and not its size. The other quantities are unchecked. No measured shift was compared for Ce. Measured with Gd alone, in other stacks: about −0.35 V from a cap of unknown dose, though +0.11 V without the gate's silicon overlayer (Caraveo-Frescas et al., Applied Physics Letters, 2012).", "limits": "There is no silicon channel, gate metal or fixed charge, and the layer was put at the interface by hand. The potentials have no explicit long-range electrostatics. PET-MAD's energies favour large dipoles more than r²SCAN's do, so it probably exaggerates differences between layers. The slab's free faces can set its gap. The melt's height is fixed by an assumed volume for each oxide, which the added thickness mostly repeats.", "note": "This is one small glass. Its step scatters from glass to glass by 0.6 to 1.2 V, depending on the layer, so only the mean of many is a prediction. A state's shares are of its weight inside VASP's PAW spheres, and another division would give other shares.", "zero_of_the_shifts": "The blank only adds HfO₂ to HfO₂, which should shift nothing, yet its vacuum step lies 0.26 ± 0.05 V from that of the stack with no layer, for an unknown cause. So the zero of these shifts is unsure by about that much, and those from the blank were mostly more negative than the measured ones.", "threshold_shift_of_all_cells_V": {"mean": -0.508, "standard_error": 0.065, "cells": 121, "mean_from_the_stack_with_no_layer": -0.233}, "r2SCAN": {"vacuum_step_hafnia_less_silica_eV": 0.089, "slab_gap_eV": 0.62, "highest_filled_state_shares": {"O": 0.93, "Si": 0.0, "Hf": 0.07, "Ce": 0.0, "Gd": 0.0}, "lowest_empty_state_shares": {"O": 0.03, "Si": 0.0, "Hf": 0.0, "Ce": 0.97, "Gd": 0.0}, "threshold_shift_V": -1.639, "largest_force_left_eV_per_angstrom": 0.105, "dopants": {"Ce": {"effective_coordination_number": 5.67, "oxygen_bond_angstrom": 2.271, "share_of_its_oxygens_on_Si": 0.32, "share_of_its_oxygens_on_Hf": 0.64}, "Gd": {"effective_coordination_number": 5.37, "oxygen_bond_angstrom": 2.279, "share_of_its_oxygens_on_Si": 0.58, "share_of_its_oxygens_on_Hf": 0.42}}, "Si_O_Si_bridges": 40, "oxygens_on_one_Si": 16, "O_O_bonds": 0}, "structure_from_the_learned_potentials": {"cell_angstrom": [10.5, 10.5, 30.0], "elements": "O O Si O O O O O O O Si O O O Si Si O O Si Si O O Si Si O O Si O Si Si O Si Si Si Si Si O Si Si O Si O Si O O O O O Si O O O O O O Si O O O O O O O Si O O Si O O O O O Hf O O Hf O O O O O Hf Hf Hf O Hf O O O O Hf O O O Hf O O Hf Hf O O O O O O O Hf O O O Hf Hf Hf O O O O O O O O Hf O O O Hf Hf Hf O Hf O Hf O O Hf O O O O Hf Hf Hf O O O Ce Gd O Ce O O O O O Ce O Ce O Ce O O Gd O O O O Ce", "tags": "01011101001011010000100101111100011100000000010100001111011111011111100021121221221111222221221111221121121221112112212122112112122221121122122111111111111111111111111", "positions_angstrom": [[8.918, 8.432, 8.638], [2.684, 8.523, 12.629], [9.775, 1.052, 7.404], [7.736, 10.144, 10.403], [9.076, 8.036, 11.196], [5.485, 1.107, 11.293], [4.837, 8.443, 8.236], [10.385, 4.655, 13.865], [6.283, 1.078, 8.851], [0.777, 1.049, 6.816], [6.252, 9.791, 13.678], [5.702, 6.305, 5.807], [0.097, 10.089, 10.76], [5.008, 6.559, 10.225], [7.134, 6.383, 6.679], [2.466, 7.936, 14.224], [3.78, 4.45, 5.552], [2.109, 9.531, 5.692], [1.842, 8.138, 6.533], [5.511, 2.351, 8.206], [5.498, 9.653, 15.135], [2.535, 3.349, 7.506], [4.111, 5.93, 6.203], [8.875, 3.296, 10.631], [6.579, 3.515, 7.983], [4.797, 1.804, 14.14], [0.449, 1.189, 10.238], [3.311, 5.814, 11.995], [1.293, 3.692, 14.205], [9.01, 9.19, 10.134], [4.159, 5.885, 7.827], [8.142, 3.76, 7.705], [2.794, 3.078, 9.075], [8.85, 4.564, 13.357], [1.999, 4.992, 11.473], [6.958, 7.008, 13.706], [8.94, 2.442, 7.104], [2.239, 0.499, 6.39], [9.228, 8.556, 7.047], [8.087, 7.658, 6.278], [5.133, 6.892, 8.67], [8.111, 5.044, 6.68], [3.501, 2.99, 6.241], [4.367, 2.756, 9.274], [4.866, 2.257, 6.731], [10.27, 2.477, 10.971], [2.849, 6.98, 5.884], [5.27, 4.164, 11.666], [3.508, 9.333, 8.565], [3.264, 0.193, 7.671], [6.653, 6.576, 8.222], [2.259, 8.384, 8.102], [7.063, 0.676, 13.76], [0.801, 5.986, 11.273], [8.305, 6.077, 13.688], [3.643, 9.684, 11.865], [0.204, 7.961, 6.59], [2.44, 4.28, 10.062], [7.708, 2.223, 10.752], [7.324, 8.565, 13.482], [5.094, 9.442, 12.545], [2.916, 3.583, 14.651], [8.663, 4.085, 9.216], [6.798, 0.965, 10.392], [3.491, 9.499, 10.213], [8.696, 4.395, 11.778], [4.896, 5.735, 11.628], [1.91, 1.76, 9.692], [5.393, 1.589, 16.694], [9.102, 10.183, 6.795], [2.8, 1.732, 5.459], [9.939, 0.973, 9.024], [10.311, 8.046, 24.114], [5.315, 10.44, 20.733], [3.187, 7.555, 19.244], [6.81, 2.798, 24.117], [1.857, 5.384, 20.918], [1.564, 4.092, 24.489], [3.311, 1.323, 22.727], [8.282, 5.203, 20.823], [10.309, 9.298, 22.531], [3.311, 2.797, 24.115], [6.834, 5.438, 16.608], [10.278, 9.434, 20.455], [6.24, 7.727, 19.409], [9.788, 3.054, 16.004], [8.561, 1.652, 24.541], [3.311, 6.574, 22.729], [6.812, 6.573, 22.729], [8.559, 9.341, 24.489], [8.561, 5.461, 23.016], [10.134, 0.024, 18.73], [10.312, 6.576, 22.725], [1.56, 1.65, 24.539], [1.216, 1.488, 19.038], [8.527, 0.086, 20.85], [10.186, 2.433, 17.883], [8.508, 1.14, 18.283], [3.311, 8.047, 24.116], [5.06, 1.651, 24.54], [1.374, 0.182, 20.665], [6.45, 6.911, 15.231], [10.31, 1.324, 22.728], [0.554, 2.294, 14.632], [7.07, 10.16, 18.451], [5.061, 6.901, 24.541], [6.712, 3.919, 20.437], [6.81, 9.296, 22.532], [10.31, 4.048, 22.534], [1.874, 6.657, 17.092], [6.964, 9.304, 20.44], [6.592, 2.208, 15.054], [6.812, 8.046, 24.116], [0.893, 7.496, 14.132], [3.239, 4.889, 18.72], [5.057, 4.092, 24.489], [8.557, 4.093, 24.491], [5.087, 5.284, 20.865], [6.811, 1.324, 22.729], [4.999, 2.779, 20.486], [8.563, 6.9, 24.541], [5.061, 0.211, 23.016], [7.351, 2.348, 19.315], [4.246, 9.784, 17.592], [3.31, 4.047, 22.531], [3.098, 3.678, 20.429], [8.391, 6.455, 19.235], [1.56, 0.211, 23.014], [1.021, 4.443, 15.922], [5.06, 5.461, 23.016], [5.06, 9.341, 24.489], [8.559, 0.212, 23.016], [6.81, 4.046, 22.533], [8.671, 8.052, 20.364], [4.736, 6.41, 19.228], [1.559, 9.342, 24.487], [1.302, 2.926, 20.326], [10.145, 5.838, 18.52], [3.311, 9.296, 22.532], [10.311, 2.797, 24.117], [1.535, 6.214, 19.2], [1.56, 5.462, 23.016], [1.56, 6.901, 24.541], [7.96, 7.149, 17.335], [6.732, 5.091, 18.694], [1.953, 8.943, 17.614], [0.472, 7.898, 12.023], [3.348, 6.658, 14.666], [10.259, 6.549, 16.171], [1.915, 0.564, 17.19], [1.796, 3.744, 12.534], [5.762, 4.064, 15.686], [3.173, 2.079, 18.87], [2.955, 0.584, 12.292], [5.083, 1.145, 18.948], [5.011, 6.476, 17.214], [3.354, 5.116, 16.126], [0.048, 8.458, 16.701], [3.68, 0.624, 15.734], [8.727, 4.736, 16.386], [5.847, 6.497, 12.673], [6.072, 8.563, 16.958], [2.66, 9.156, 15.274], [8.187, 1.706, 16.371], [8.17, 3.359, 14.226], [0.772, 8.058, 19.472], [4.077, 2.455, 12.221]]}, "structure_after_r2SCAN": {"cell_angstrom": [10.5, 10.5, 30.0], "elements": "O O Si O O O O O O O Si O O O Si Si O O Si Si O O Si Si O O Si O Si Si O Si Si Si Si Si O Si Si O Si O Si O O O O O Si O O O O O O Si O O O O O O O Si O O Si O O O O O Hf O O Hf O O O O O Hf Hf Hf O Hf O O O O Hf O O O Hf O O Hf Hf O O O O O O O Hf O O O Hf Hf Hf O O O O O O O O Hf O O O Hf Hf Hf O Hf O Hf O O Hf O O O O Hf Hf Hf O O O Ce Gd O Ce O O O O O Ce O Ce O Ce O O Gd O O O O Ce", "tags": "01011101001011010000100101111100011100000000010100001111011111011111100021121221221111222221221111221121121221112112212122112112122221121122122111111111111111111111111", "positions_angstrom": [[8.918, 8.432, 8.638], [2.812, 8.595, 12.605], [9.775, 1.052, 7.404], [7.746, 10.158, 10.406], [9.099, 8.036, 11.19], [5.504, 1.164, 11.286], [4.837, 8.443, 8.236], [10.529, 4.772, 13.837], [6.283, 1.078, 8.851], [0.777, 1.049, 6.816], [6.374, 9.873, 13.605], [5.702, 6.305, 5.807], [0.12, 10.105, 10.759], [5.012, 6.595, 10.226], [7.134, 6.383, 6.679], [2.618, 8.034, 14.194], [3.78, 4.45, 5.552], [2.109, 9.531, 5.692], [1.842, 8.138, 6.533], [5.511, 2.351, 8.206], [5.62, 9.74, 15.059], [2.535, 3.349, 7.506], [4.111, 5.93, 6.203], [8.902, 3.314, 10.633], [6.579, 3.515, 7.983], [4.966, 1.929, 14.122], [0.456, 1.195, 10.235], [3.423, 5.758, 12.028], [1.423, 3.786, 14.178], [9.006, 9.191, 10.132], [4.159, 5.885, 7.827], [8.142, 3.76, 7.705], [2.794, 3.078, 9.075], [8.997, 4.646, 13.33], [2.08, 5.028, 11.446], [7.091, 7.078, 13.643], [8.94, 2.442, 7.104], [2.239, 0.499, 6.39], [9.228, 8.556, 7.047], [8.087, 7.658, 6.278], [5.133, 6.892, 8.67], [8.111, 5.044, 6.68], [3.501, 2.99, 6.241], [4.367, 2.756, 9.274], [4.866, 2.257, 6.731], [10.292, 2.49, 10.963], [2.849, 6.98, 5.884], [5.423, 4.201, 11.608], [3.508, 9.333, 8.565], [3.264, 0.193, 7.671], [6.653, 6.576, 8.222], [2.259, 8.384, 8.102], [7.198, 0.753, 13.699], [0.93, 6.076, 11.231], [8.453, 6.166, 13.627], [3.742, 9.776, 11.841], [0.204, 7.961, 6.59], [2.477, 4.312, 10.03], [7.738, 2.24, 10.756], [7.438, 8.641, 13.42], [5.207, 9.511, 12.49], [3.078, 3.727, 14.534], [8.663, 4.085, 9.216], [6.818, 0.99, 10.391], [3.52, 9.557, 10.202], [8.788, 4.441, 11.76], [4.999, 5.761, 11.62], [1.911, 1.772, 9.685], [5.625, 1.645, 16.635], [9.102, 10.183, 6.795], [2.8, 1.732, 5.459], [9.939, 0.973, 9.024], [10.556, 8.161, 23.997], [5.565, 10.543, 20.649], [3.402, 7.65, 19.106], [7.056, 2.913, 24.0], [2.116, 5.499, 20.804], [1.809, 4.206, 24.372], [3.556, 1.438, 22.61], [8.51, 5.305, 20.709], [10.554, 9.412, 22.414], [3.556, 2.912, 23.998], [7.018, 5.514, 16.55], [10.509, 9.532, 20.361], [6.448, 7.833, 19.322], [9.942, 3.117, 16.0], [8.806, 1.767, 24.424], [3.556, 6.689, 22.612], [7.057, 6.688, 22.612], [8.805, 9.456, 24.372], [8.806, 5.576, 22.899], [10.392, 0.101, 18.634], [10.557, 6.69, 22.608], [1.805, 1.765, 24.422], [1.443, 1.61, 18.983], [8.763, 0.202, 20.706], [10.379, 2.53, 17.86], [8.736, 1.216, 18.283], [3.556, 8.162, 23.999], [5.306, 1.766, 24.423], [1.613, 0.277, 20.544], [6.612, 6.972, 15.172], [10.556, 1.439, 22.611], [0.7, 2.381, 14.612], [7.282, 10.263, 18.38], [5.307, 7.016, 24.424], [6.936, 4.024, 20.355], [7.055, 9.411, 22.415], [10.555, 4.163, 22.417], [2.055, 6.749, 17.003], [7.202, 9.402, 20.351], [6.784, 2.275, 15.029], [7.058, 8.161, 23.999], [1.06, 7.539, 14.127], [3.461, 5.002, 18.612], [5.302, 4.206, 24.372], [8.803, 4.208, 24.374], [5.311, 5.38, 20.762], [7.056, 1.439, 22.612], [5.23, 2.892, 20.39], [8.808, 7.015, 24.424], [5.306, 0.325, 22.899], [7.562, 2.459, 19.236], [4.411, 9.894, 17.52], [3.556, 4.162, 22.414], [3.336, 3.795, 20.344], [8.593, 6.554, 19.16], [1.805, 0.326, 22.896], [1.205, 4.524, 15.863], [5.306, 5.576, 22.899], [5.305, 9.456, 24.372], [8.805, 0.327, 22.899], [7.056, 4.161, 22.416], [8.9, 8.171, 20.232], [4.953, 6.509, 19.148], [1.804, 9.456, 24.37], [1.549, 3.033, 20.272], [10.354, 5.979, 18.436], [3.556, 9.41, 22.414], [10.556, 2.912, 24.0], [1.758, 6.321, 19.106], [1.805, 5.576, 22.899], [1.805, 7.016, 24.424], [8.165, 7.202, 17.238], [6.921, 5.196, 18.615], [2.125, 9.054, 17.556], [0.533, 7.976, 12.019], [3.562, 6.801, 14.631], [10.406, 6.638, 16.115], [2.127, 0.693, 17.128], [1.839, 3.771, 12.483], [5.964, 4.126, 15.646], [3.39, 2.218, 18.78], [3.055, 0.667, 12.312], [5.298, 1.253, 18.899], [5.212, 6.547, 17.144], [3.52, 5.242, 16.085], [0.218, 8.559, 16.628], [3.866, 0.716, 15.694], [8.906, 4.806, 16.341], [5.97, 6.546, 12.63], [6.283, 8.66, 16.898], [2.783, 9.272, 15.228], [8.381, 1.779, 16.357], [8.333, 3.435, 14.201], [1.007, 8.154, 19.396], [4.16, 2.568, 12.249]]}, "run_times": ["melt and quench of 2 cells with the learned potential PET-MAD, 64 runs (167 atoms): 2,707 to 6,148 s each on 4 vCPUs (AMD EPYC, Intel Xeon).", "r²SCAN relaxation in VASP, 127 runs (167 atoms): 1,610 to 22,745 s each on 16 vCPUs (AMD EPYC, Intel Xeon).", "HSE06 single point in VASP, 4 runs (167 atoms): 1,684 to 2,945 s each on 16 vCPUs (AMD EPYC, Intel Xeon).", "r²SCAN relaxation in VASP, with no result as it passed its time limit: 24,004 s on 16 vCPUs (Intel Xeon)."]}